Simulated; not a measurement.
{"formula": "C32H32N2O4S4", "space_group": "P-1", "property": "electric field gradients and quadrupole couplings", "method": {"name": "r²SCAN+rVV10", "program": "dft", "known_error": "In our tests on 74 crystals, 83 quadrupole couplings of various elements lay typically 10% from the measured ones, and within 25% four times in five, though small ones can be far off."}, "notes": ["The gradients are for atoms at rest. Vzz is the tensor's principal value of largest size. A coupling is the size of eQVzz/h, for the isotope's tabulated quadrupole moment Q (Stone, IAEA, INDC(NDS)-0833, 2021). A site's number counts its element's sites in the structure's order.", "Our tests had no ²H, and no ¹⁴N in a molecule. Where water or a CH₃, NH₃ or NH₄ group turns, a measured coupling is an average, and can be far smaller."], "caution": "Some of these results are doubtful; see the notes after them.", "values": {"sites": {"C1": {"Vzz_1e21_V_per_m2": 1.92, "asymmetry": 0.28}, "C2": {"Vzz_1e21_V_per_m2": 3.22, "asymmetry": 0.62}, "C3": {"Vzz_1e21_V_per_m2": -2.02, "asymmetry": 0.48}, "C4": {"Vzz_1e21_V_per_m2": 3.02, "asymmetry": 0.6}, "C5": {"Vzz_1e21_V_per_m2": -2.0, "asymmetry": 0.55}, "C6": {"Vzz_1e21_V_per_m2": 2.23, "asymmetry": 0.39}, "C7": {"Vzz_1e21_V_per_m2": -0.43, "asymmetry": 0.66}, "C8": {"Vzz_1e21_V_per_m2": 2.12, "asymmetry": 0.39}, "C9": {"Vzz_1e21_V_per_m2": -0.91, "asymmetry": 0.92}, "C10": {"Vzz_1e21_V_per_m2": 0.37, "asymmetry": 0.09}, "C11": {"Vzz_1e21_V_per_m2": -1.81, "asymmetry": 0.53}, "C12": {"Vzz_1e21_V_per_m2": 3.59, "asymmetry": 0.16}, "C13": {"Vzz_1e21_V_per_m2": 0.48, "asymmetry": 0.97}, "C14": {"Vzz_1e21_V_per_m2": 2.23, "asymmetry": 0.6}, "C15": {"Vzz_1e21_V_per_m2": -0.41, "asymmetry": 0.56}, "C16": {"Vzz_1e21_V_per_m2": -2.07, "asymmetry": 0.31}, "H1": {"Vzz_1e21_V_per_m2": 2.73, "asymmetry": 0.04, "isotope": "2H", "quadrupole_coupling_size_MHz": 0.188, "highest_NQR_line_MHz": 0.143}, "H2": {"Vzz_1e21_V_per_m2": 2.73, "asymmetry": 0.02, "isotope": "2H", "quadrupole_coupling_size_MHz": 0.189, "highest_NQR_line_MHz": 0.143}, "H3": {"Vzz_1e21_V_per_m2": 2.78, "asymmetry": 0.08, "isotope": "2H", "quadrupole_coupling_size_MHz": 0.192, "highest_NQR_line_MHz": 0.147}, "H4": {"Vzz_1e21_V_per_m2": 2.76, "asymmetry": 0.02, "isotope": "2H", "quadrupole_coupling_size_MHz": 0.19, "highest_NQR_line_MHz": 0.144}, "H5": {"Vzz_1e21_V_per_m2": 2.83, "asymmetry": 0.03, "isotope": "2H", "quadrupole_coupling_size_MHz": 0.196, "highest_NQR_line_MHz": 0.148}, "H6": {"Vzz_1e21_V_per_m2": 2.91, "asymmetry": 0.08, "isotope": "2H", "quadrupole_coupling_size_MHz": 0.201, "highest_NQR_line_MHz": 0.155}, "H7": {"Vzz_1e21_V_per_m2": 2.74, "asymmetry": 0.03, "isotope": "2H", "quadrupole_coupling_size_MHz": 0.19, "highest_NQR_line_MHz": 0.143}, "H8": {"Vzz_1e21_V_per_m2": 2.64, "asymmetry": 0.04, "isotope": "2H", "quadrupole_coupling_size_MHz": 0.182, "highest_NQR_line_MHz": 0.139}, "H9": {"Vzz_1e21_V_per_m2": 2.8, "asymmetry": 0.02, "isotope": "2H", "quadrupole_coupling_size_MHz": 0.193, "highest_NQR_line_MHz": 0.146}, "H10": {"Vzz_1e21_V_per_m2": 2.68, "asymmetry": 0.07, "isotope": "2H", "quadrupole_coupling_size_MHz": 0.185, "highest_NQR_line_MHz": 0.142}, "H11": {"Vzz_1e21_V_per_m2": 2.8, "asymmetry": 0.03, "isotope": "2H", "quadrupole_coupling_size_MHz": 0.194, "highest_NQR_line_MHz": 0.147}, "H12": {"Vzz_1e21_V_per_m2": 2.75, "asymmetry": 0.02, "isotope": "2H", "quadrupole_coupling_size_MHz": 0.19, "highest_NQR_line_MHz": 0.143}, "H13": {"Vzz_1e21_V_per_m2": 2.72, "asymmetry": 0.03, "isotope": "2H", "quadrupole_coupling_size_MHz": 0.188, "highest_NQR_line_MHz": 0.142}, "H14": {"Vzz_1e21_V_per_m2": 2.73, "asymmetry": 0.02, "isotope": "2H", "quadrupole_coupling_size_MHz": 0.188, "highest_NQR_line_MHz": 0.142}, "H15": {"Vzz_1e21_V_per_m2": 2.69, "asymmetry": 0.07, "isotope": "2H", "quadrupole_coupling_size_MHz": 0.186, "highest_NQR_line_MHz": 0.142}, "H16": {"Vzz_1e21_V_per_m2": 2.76, "asymmetry": 0.06, "isotope": "2H", "quadrupole_coupling_size_MHz": 0.191, "highest_NQR_line_MHz": 0.146}, "O1": {"Vzz_1e21_V_per_m2": -15.9, "asymmetry": 0.11, "isotope": "17O", "quadrupole_coupling_size_MHz": 9.85, "highest_NQR_line_MHz": 2.95}, "O2": {"Vzz_1e21_V_per_m2": -15.2, "asymmetry": 0.06, "isotope": "17O", "quadrupole_coupling_size_MHz": 9.43, "highest_NQR_line_MHz": 2.83}, "N": {"Vzz_1e21_V_per_m2": -7.42, "asymmetry": 0.06, "Vzz_axis": "at 89° to its shortest bond (to C)", "isotope": "14N", "quadrupole_coupling_size_MHz": 3.67, "highest_NQR_line_MHz": 2.81}, "S1": {"Vzz_1e21_V_per_m2": 17.2, "asymmetry": 0.72, "isotope": "33S", "quadrupole_coupling_size_MHz": 28.9, "highest_NQR_line_MHz": 15.6}, "S2": {"Vzz_1e21_V_per_m2": 17.1, "asymmetry": 0.61, "isotope": "33S", "quadrupole_coupling_size_MHz": 28.6, "highest_NQR_line_MHz": 15.2}}}, "structure": {"cell": {"a": 5.03, "b": 5.376, "c": 27.312, "alpha": 92.12, "beta": 97.3, "gamma": 95.91}, "sites": [["C", "2i", -0.0483, 0.2835, 0.4415], ["C", "2i", -0.0645, 0.4377, 0.2395], ["C", "2i", 0.0736, 0.5278, 0.524], ["C", "2i", 0.2034, 0.2182, 0.721], ["C", "2i", 0.0264, 0.6974, 0.3101], ["C", "2i", 0.2292, 0.7179, 0.602], ["C", "2i", 0.2481, 0.9497, 0.9368], ["C", "2i", 0.1079, 0.4902, 0.2878], ["C", "2i", 0.3536, 0.2386, 0.8465], ["C", "2i", 0.1938, 0.7084, 0.9631], ["C", "2i", 0.3962, 0.5283, 0.6016], ["C", "2i", 0.4609, 0.3714, 0.8037], ["C", "2i", 0.577, 0.2044, 0.8885], ["C", "2i", 0.3191, 0.3877, 0.3152], ["C", "2i", 0.5164, 0.9675, 0.9161], ["C", "2i", 0.3982, 0.5235, 0.3601], ["H", "2i", 0.2335, 0.8074, 0.1269], ["H", "2i", 0.2446, 1.112, 0.9622], ["H", "2i", 0.2387, 0.8485, 0.6335], ["H", "2i", 0.0846, 0.9604, 0.9067], ["H", "2i", 0.0057, 0.7017, 0.9793], ["H", "2i", 0.0991, 0.1509, 0.4479], ["H", "2i", 0.1995, 0.3438, 0.8598], ["H", "2i", 0.254, 1.0558, 0.8322], ["H", "2i", 0.356, 0.6875, 0.9928], ["H", "2i", 0.5527, 0.5619, 0.8145], ["H", "2i", 0.1781, 0.5453, 0.9373], ["H", "2i", 0.3206, 1.045, 0.0537], ["H", "2i", 0.4836, 0.1961, 0.1092], ["H", "2i", 0.3881, 0.631, 0.0857], ["H", "2i", 0.6127, 0.267, 0.7895], ["H", "2i", 0.4121, 0.2261, 0.304], ["O", "2i", -0.0511, 0.282, 0.207], ["O", "2i", 0.3341, 0.045, 0.7141], ["N", "2i", 0.2508, 0.3861, 0.7624], ["S", "2i", 0.3259, 0.3496, 0.5466], ["S", "2i", 0.2103, 0.7756, 0.366]], "relaxed_in": "r²SCAN+rVV10", "starting_structure": "a measured one from the Crystallography Open Database"}, "ground_state": {"method": "r²SCAN+rVV10", "program": "dft", "energy_above_hull_meV_per_atom": 169, "magnetic_order": "none"}, "notes_on_the_results": {"notes": ["By Löwdin's projections, N's p orbital along the axis of Vzz holds 1.55 electrons, and the two across it 1.19 each on average. These counts move charge from anions to cations, so they compare only between sites with like neighbours, and to about 0.03 electron. In our tests such counts followed large changes of a gradient, but not always those of about 10%.", "Where the asymmetry is near 1, Vzz's sign and axis say little.", "The remaining notes are on the crystal's structure and ground state.", "The crystal's relaxation moved far from the starting structure.", "Its volume ends 9% smaller than in the measured structure from which it began. The calculation leaves out thermal and zero-point expansion.", "In our tests on crystals of molecules, so narrow a gap in r²SCAN+rVV10 was typically 25 to 40% narrower than HSE06's, which may itself be too narrow."]}, "run_times": {"this_property": ["r²SCAN+rVV10 single point with electric field gradients (74 atoms, 60 k-points): 34 s on 16 vCPUs (AMD EPYC).", "r²SCAN+rVV10 single point (74 atoms, 60 k-points): 52 s on 16 vCPUs (AMD EPYC).", "Together these used 23 vCPU-minutes."]}}